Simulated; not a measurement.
{"formula": "Bi2MgSe4", "space_group": "R-3m", "property": "point defect", "of": {"defect": "Li on Mg's site"}, "method": {"name": "r²SCAN+rVV10 supercell at one k-point, searched from several starting structures in PBEsol, corrected for its size, and set against HSE06's band edges", "program": "VASP 6.6.1, with our DFT code for the band edges and the permittivity, and pydefect 0.10.1 for the correction", "known_error": "Twenty-four acceptors' levels were 0.26 eV from measured ones on average, and mostly too deep; formation energies were 0.5 eV off for Schottky and Frenkel pairs, nearly all in halides, and a like calculation of neutral oxygen vacancies was 0.8 eV off."}, "notes": ["Charges from +1 to −1 were calculated, in a supercell of 49 atoms whose images lie 10.8 Å apart. There, at one mean-value k-point, away from Γ, VASP relaxed eight defect structures with PBEsol, and then, with r²SCAN+rVV10, the best at each charge that the defect held. A relaxation stops, often at its first step in the second functional, once it is predicted to gain under 4 meV more in the first or 8 meV in the second, and that gain is counted. One that runs out of steps may have up to 50 meV left. The size correction (after Kumagai and Oba) uses a static permittivity of 14 to 53 by axis.", "Only the nearest neighbours are listed, so longer bonds may be left out.", "The remaining notes are on the crystal's structure and ground state.", "The ground state's two gaps alone don't show whether spin–orbit coupling has inverted the bands.", "Without spin–orbit coupling, the gap in r²SCAN+rVV10 of a compound of Pb, Bi or Po can be far wider than the real one, as it is in PbTe and Bi₂Te₃.", "With spin–orbit coupling a gap in r²SCAN+rVV10 is usually too narrow, unless the bands are inverted, so it needn't be nearer the real one than the gap without."], "values": {"host_band_gap_eV": 1.2, "stable_charges": [0, -1], "transition_levels": [{"charges": "0/-1", "above_valence_band_eV": 0.01, "below_conduction_band_eV": 1.19, "kind": "shallow acceptor"}], "formation_energy_with_fermi_level_at_valence_band_top_eV": {"0": 0.25, "-1": 0.26}, "formation_energy_with_fermi_level_in_mid_gap_eV": -0.34, "growth_for_these_energies": {"favours_the_defect": "most", "chemical_potentials_from_elements_at_0_K_eV": {"Li": -2.18, "Mg": -2.88}, "in_equilibrium_with": ["the phases into which the crystal would decompose, in its place", "solid Bi₂Se₃ from the Materials Project", "solid MgSe from the Materials Project", "solid MgSe₂ from the Materials Project", "solid LiBiSe₂ (structure by analogy)"]}}, "structure": {"cell": {"a": 4.072, "c": 39.001}, "sites": [["Mg", "3a", 0, 0, 0], ["Bi", "6c", 0, 0, 0.4226], ["Se", "6c", 0, 0, 0.1296], ["Se", "6c", 0, 0, 0.2958]], "relaxed_in": "r²SCAN+rVV10", "starting_structure": "a guess, made by putting other elements into a known structure and scaling its cell"}, "ground_state": {"method": "r²SCAN+rVV10", "program": "our DFT code", "energy_above_hull_meV_per_atom": 12, "magnetic_order": "none"}, "notes_on_the_results": {"notes": ["Aligned by the mean electrostatic potential, HSE06's valence-band top lies 0.17 eV below r²SCAN+rVV10's, and its conduction-band bottom 0.02 eV above r²SCAN+rVV10's, whose gap is 1.01 eV with the supercell's settings. These values leave out spin–orbit coupling, which narrows the ground state's gap by 0.65 eV. Unless it is said below, a deep level stays put while those edges move, so its depth changes by that edge's shift.", "The level (0/−1) is shallow: no deeper state of its hole was found by a search that began in PBEsol, and a hydrogen-like model with a calculated band mass of 0.51 free-electron masses binds it by under 0.01 eV.", "At a charge of −1, it has 6 Se at 2.78 to 2.87 Å, where Mg had 6 Se at 2.77 Å.", "These energies put the crystal 12 meV per atom above its competing phases of other formulas, which is within the functional's error, so it is taken as level with them, which narrows the chemical potentials' range or fixes them.", "With the Fermi level less than 0.94 eV below the conduction-band bottom its energy is below zero, so it would form until it had pushed the Fermi level back."]}, "run_times": {"this_property": ["Our DFT code, r²SCAN single point, 2 runs (7 atoms): 7 s (64 k-points) and 13 s (256 k-points) on 4 vCPUs (AMD EPYC).", "Our DFT code, r²SCAN single point with band energies, 2 runs (7 atoms, 64 k-points): 6 s (bands at 3 k-points) and 12 s (bands at 48 k-points) on 4 vCPUs (AMD EPYC).", "Our DFT code, HSE06 single point with band energies (7 atoms, 100 k-points, bands at 3 k-points): 56 s on 16 vCPUs (AMD EPYC).", "Our DFT code, r²SCAN single point with band energies (7 atoms, 98 k-points, bands at 4 k-points): 7 s on 4 vCPUs (AMD EPYC).", "Our DFT code, r²SCAN DFPT Γ-point phonons, permittivity and Born charges with their ground state (7 atoms, 128 k-points, 432-point k-mesh for the density and further k-points of its own for the field's response): 67 s on 16 vCPUs (AMD EPYC).", "pydefect, finite-size charge corrections, 7 runs: 2 to 3 s each on 4 vCPUs, summing to 15 s.", "Its runs, timed or not, include those on the perfect crystal, and any on an element, but not those behind its hull of competing phases."]}}